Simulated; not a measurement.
{"formula": "Ca5Al2Ge2N8", "space_group": "Pbcn", "property": "spin–orbit splittings at the band edges", "method": {"name": "r²SCAN with spin–orbit coupling", "program": "dft", "known_error": "In our tests on 11 semiconductors with no atom heavier than tellurium, r²SCAN's split-off energies were typically 5% under the measured ones (in Carrier and Wei, arXiv:cond-mat/0403409), while its gaps are usually too narrow, and its spin splittings have had only one test against measurement (Sakano et al., arXiv:1205.3005)."}, "notes": ["The bands, and so the gap, were made self-consistent with spin–orbit coupling, with no atom moved.", "The crystal has an inversion, which with time reversal keeps every level twofold, so no band's spins are split.", "The remaining notes are on the crystal's structure and ground state.", "The gap in r²SCAN is typically 20 to 30% too narrow, by our tests."], "values": {"r²SCAN_gap_without_the_coupling_eV": 2.94, "r²SCAN_gap_with_the_coupling_eV": 2.94, "valence_top_at": "Γ", "conduction_bottom_at": "Γ", "valence_spin_splitting_meV": 0, "valence_spin_splitting_coefficient_α_eV_Å": 0, "conduction_spin_splitting_meV": 0, "conduction_spin_splitting_coefficient_α_eV_Å": 0}, "structure": {"cell": {"a": 9.317, "b": 6.212, "c": 15.8}, "sites": [["Ca", "4c", 0, 0.121, 0.25], ["Ca", "8d", 0.1417, 0.1305, 0.5762], ["Ca", "8d", 0.2, 0.1778, 0.8958], ["Al", "8d", 0.1458, 0.4114, 0.7373], ["Ge", "8d", 0.0022, 0.3986, 0.426], ["N", "8d", 0.0185, 0.4133, 0.8359], ["N", "8d", 0.0486, 0.1218, 0.4047], ["N", "8d", 0.1493, 0.4912, 0.0046], ["N", "8d", 0.2315, 0.1433, 0.7321]], "relaxed_in": "r²SCAN", "starting_structure": "a guess, made by putting other elements into another crystal's structure, and relaxing or resizing it with learned potentials"}, "ground_state": {"method": "r²SCAN", "program": "dft", "energy_above_hull_meV_per_atom": 0, "magnetic_order": "none"}, "notes_on_the_results": {"notes": ["Without the coupling, neither edge is a threefold level that lies clear of the other bands, so no split-off energy is given."]}, "run_times": {"this_property": ["r²SCAN+SOC single point with band energies (68 atoms, 12 k-points, with a search for the band edges over many further k-points): 3.1 min on 16 vCPUs (Intel Xeon)."]}}